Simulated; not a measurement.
{"formula": "FeCoAlGe", "space_group": "P4mm", "property": "relaxed structure and formation energy", "method": {"name": "r²SCAN", "program": "dft", "known_error": "On magnetic metals in our tests, it missed measured formation enthalpies by 0.08 eV per atom and volumes by 2% on average. Its competing phases and elements may have used any of our builds. Put on one zero, their energies agreed within 0.13 meV per atom in nine of ten, but about one magnetic run in fifty ended in another state."}, "notes": ["A learned potential took the relaxation's first steps, and DFT finished it. No distortion of lower symmetry was looked for, except any that an order of spins or orbitals brings, so the crystal may be unstable against one.", "The hull is built from a list of measured and predicted phases of these elements, in the same method. Most of those were relaxed by a learned potential and then loosely by DFT, which in a few left the potential's cell as it was.", "In our tests the cohesive energies of 22 transition metals missed by 0.4 eV per atom on average, and a compound carries its elements' errors in proportion.", "The states at the Fermi level are averaged over about 0.1 eV.", "Our list of phases has no other structure of this formula, so none was compared.", "r²SCAN puts the magnetic metals Cr, Fe and Co too low in energy beside many of their compounds, so one that has been made can seem unstable, most of all where that element is among its competing phases. In our tests, the formation energies of CoSb, Co₂P, Zr₂Co, HfCo₂, FeGe, FeSi and Cr₃Si lay about 0.1 to 0.2 eV per atom above measured ones, but those of Pt's alloys with Cr or Fe (CrPt₃, FePt, FePt₃ and Fe₃Pt) lay about as far below.", "r²SCAN can give a metal moments that are too large, or that the real one lacks, and can choose the wrong order."], "structure": {"cell": {"a": 2.865, "c": 5.592}, "sites": [["Fe", "1a", 0, 0, 0], ["Co", "1a", 0, 0, 0.4821], ["Al", "1b", 0.5, 0.5, 0.7424], ["Ge", "1b", 0.5, 0.5, 0.2351]], "relaxed_in": "r²SCAN", "before_relaxation": {"source": "a calculated one from the Alexandria database", "space_group": "P4mm", "cell": {"a": 2.888, "c": 5.657}, "sites": [["Fe", "1a", 0, 0, 0], ["Co", "1a", 0, 0, 0.4836], ["Al", "1b", 0.5, 0.5, 0.7427], ["Ge", "1b", 0.5, 0.5, 0.2358]]}}, "values": {"formation_energy_eV_per_atom": -0.116, "energy_above_hull_meV_per_atom": 178, "cohesive_energy_eV_per_atom": 4.33, "band_gap_eV": 0.0, "states_at_fermi_level_per_eV_per_atom": 0.22, "unenhanced_sommerfeld_coefficient_mJ_per_K2_per_mol_of_atoms": 0.52, "density_g_per_cm3": 7.76, "volume_Å3_per_atom": 11.47, "magnetic_order": "ferromagnetic", "kind_of_order_is_decided_in_this_method": true, "net_moment_μB_per_formula_unit": 0.37, "dimensions_of_bonding": 3, "is_polar": true, "nearest_neighbours_Å": {"Fe–Ge": 2.42, "Co–Ge": 2.45, "Fe–Al": 2.49}, "neighbours": {"Fe": "4 Ge at 2.42 Å, 4 Al at 2.49 Å, 2 Co at 2.70 and 2.90 Å and 4 Fe at 2.86 Å", "Co": "4 Ge at 2.45 Å, 4 Al at 2.49 Å, 2 Fe at 2.70 and 2.90 Å and 4 Co at 2.86 Å", "Al": "4 Fe at 2.49 Å, 4 Co at 2.49 Å, 2 Ge at 2.76 and 2.84 Å and 4 Al at 2.86 Å", "Ge": "4 Fe at 2.42 Å, 4 Co at 2.45 Å and 2 Al at 2.76 and 2.84 Å"}, "shortest_distances_of_other_pairs_Å": {"Ge–Ge": 2.86}, "lowest_mixture_of_other_formulas": [{"formula": "CoAl", "space_group": "Pm-3m", "share_of_atoms": 0.5, "formation_energy_eV_per_atom": -0.537, "structure_is_from": "the Materials Project"}, {"formula": "Fe3Ge", "space_group": "Pm-3m", "share_of_atoms": 0.333, "formation_energy_eV_per_atom": -0.075, "structure_is_from": "the Materials Project"}, {"formula": "Ge", "share_of_atoms": 0.167}], "energy_above_that_mixture_meV_per_atom": 178}, "notes_on_the_results": {"notes": ["The formation energy is relative to ferromagnetic bcc Fe, ferromagnetic fcc Co (lower in r²SCAN than its usual form), fcc Al and diamond Ge.", "Its electrons could fill whole bands, but these overlap the next by at least 1.37 eV."]}, "run_times": {"relaxation_and_ground_state": ["The learned potential PET-OMat, first guess at the structure, which DFT may not use (4 atoms): 8 s on 4 vCPUs (AMD EPYC).", "r²SCAN single point, 26 runs: from 7 s (4 atoms, 968 k-points, light settings) to 42 s (8 atoms, 864 k-points, spin-polarised) on 4 vCPUs, summing to 8.2 min.", "r²SCAN single point, 3 runs (spin-polarised): from 21 s (16 atoms, 256 k-points, light settings) to 37 s (8 atoms, 2,304 k-points) on 16 vCPUs (Intel Xeon), summing to 84 s.", "r²SCAN relaxation, 2 runs (4 atoms, 810 k-points, spin-polarised): 34 s (6 steps) and 35 s (7 steps) on 4 vCPUs (Intel Xeon).", "r²SCAN relaxation, 5 runs (spin-polarised): from 12 s (8 atoms, 392 k-points, 7 steps) to 37 s (4 atoms, 4,608 k-points, 5 steps) on 16 vCPUs (Intel Xeon), summing to 2.0 min.", "r²SCAN single point with band energies (4 atoms, 4,608 k-points, bands at 369 k-points, spin-polarised): 12 s on 16 vCPUs (Intel Xeon).", "Together these used 97 vCPU-minutes."]}}